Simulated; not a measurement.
{"formula": "KGd(CO3)2", "space_group": "C2/c", "property": "lattice thermal conductivity", "of": {"temperature_K": 600}, "method": {"name": "the phonons' Boltzmann equation with three-phonon, four-phonon and isotope scattering but none by spins, and wave-like tunnelling between branches, on forces from r²SCAN", "program": "The DFT code, phono3py 4.13 and FourPhonon 1.3, with our own scripts for the force constants", "known_error": "In our tests near 300 K, some in PBEsol, crystals that were too anharmonic for this method or had imaginary modes came out at 0.3 to 4 times the measured value."}, "notes": ["The crystal is taken as perfectly ordered, and any mixing of its elements on one kind of site, as in a solid solution, would usually lower the conductivity, and greatly if their masses differ widely.", "The forces are those of the antiferromagnetic state that was calculated, at 0 K. Heat that the spins carry is left out, and so is their scattering of phonons. That scattering would lower the lattice's part, above all where the spins are disordered. In our test at 300 K, MnF₂, MnO and MnTe, and NiO and Fe₂O₃ with a U, came out at 0.7 to 1.4 times their measured conductivities, but Cr₂O₃ at 3.4 times.", "An element's sites are numbered in the order in which the structure lists them.", "Wavevectors q are in the reciprocal axes of the conventional cell.", "The remaining notes are on the crystal's structure and ground state.", "The gap in r²SCAN is typically 20 to 30% too narrow, by our tests.", "r²SCAN can choose the wrong magnetic order, or give one to a crystal that really has none."], "caution": "Some of these results are doubtful; see the notes after them.", "values": {"conductivity_W_per_m_K": null}, "structure": {"cell": {"a": 8.458, "b": 9.683, "c": 6.962, "beta": 110.51}, "sites": [["K", "4e", 0, 0.1261, 0.25], ["Gd", "4e", 0, 0.5967, 0.25], ["C", "8f", 0.233, 0.3777, 0.2598], ["O", "8f", 0.0879, 0.3834, 0.1094], ["O", "8f", 0.173, 0.2277, 0.7151], ["O", "8f", 0.229, 0.0192, 0.6171]], "relaxed_in": "r²SCAN", "starting_structure": "a calculated one from the Materials Project"}, "ground_state": {"method": "r²SCAN", "program": "dft", "energy_above_hull_meV_per_atom": 0, "magnetic_order": "antiferromagnetic", "kind_of_order_is_decided_in_this_method": false}, "notes_on_the_results": {"notes": ["The conductivity isn't settled, since at 600 K the calculated widths of its phonons are on average 30.3% of their frequencies, counting none as over 100%, and we trust this perturbation theory only up to 8%. Without four-phonon scattering, whose calculated rates are unsure once they are so high, the mean width would be 8.0%. The fitted force constants give no imaginary phonon.", "The solution itself came to 0.74 W/(m K), as a mean over directions. That and the figures below may be far off, and count as no values. In our tests, crystals that were too anharmonic mostly came out at 0.4 to 0.9 times their measured conductivities, but CuI at 4 times. The force constants were fitted to the forces in 70 randomly displaced supercells, with Born charges found by perturbation theory with PBEsol, on the crystal as relaxed in that.", "By direction, the solution came to 0.67 W/(m K) along a, 0.85 along b and 0.60 along c, and its principal values are 0.55, 0.81 and 0.85. The lowest lies 27° from c.", "The heat capacity is 2.59 MJ/(m³ K). In displacements as large as classical thermal motion's, the cubic forces are 19% of the harmonic ones. The strongest bonds set that figure, which says little of a loosely held atom. Over all the modes, most of which carry little heat, the phonons' widths are on average 30.3% of their frequencies, and would be 8.0% without four-phonon scattering. Four-phonon collisions make 64% of the scattering of those that carry the heat.", "Half of the heat is carried by phonons below 47 cm⁻¹, and nine tenths below 331, in a spectrum that reaches 1639 and whose widest gap runs from 354 to 660. Half is carried by free paths of over 1.0 nm, in modes that hold 0.82% of the heat capacity. Half is carried by phonons that are faster than 2.5 km/s, and half by those that live longer than 0.58 ps. These medians follow whichever modes still carry the heat, so more scattering can raise them.", "By frequency, in steps of 100 cm⁻¹ from zero, the shares of the heat are 67, 12, 7, 5, 0, 0, 1 and 4%, with 4% above 800. By branch, counted from the lowest at each wavevector, the first 6 carry 18, 31, 13, 2, 1 and 1%, and the other 54 together 34%.", "These are the 8 modes with the largest shares of the heat on this mesh of 350 wavevectors, each with its number of equivalent wavevectors, its frequency, speed and lifetime, and their joint share: branch 2 at q = (0, 0, 1/7), ×2, 18 cm⁻¹, 2.5 km/s, 11 ps, 5.8%; branch 2 at q = (1/5, 1/5, −1/7), ×4, 29 cm⁻¹, 3.0 km/s, 2.6 ps, 3.7%; branch 2 at q = (0, 1/5, 0), ×2, 27 cm⁻¹, 3.8 km/s, 2.2 ps, 2.7%; branch 2 at q = (1/5, 1/5, 0), ×4, 28 cm⁻¹, 3.0 km/s, 1.8 ps, 2.6%; branch 3 at q = (0, 1/5, 1/7), ×4, 44 cm⁻¹, 4.9 km/s, 0.64 ps, 2.4%; branch 3 at q = (0, 1/5, 0), ×2, 40 cm⁻¹, 5.6 km/s, 0.87 ps, 2.4%; branch 1 at q = (0, 0, 1/7), ×2, 15 cm⁻¹, 2.1 km/s, 5.8 ps, 2.2%; branch 2 at q = (1/5, 0, −1/7), ×2, 30 cm⁻¹, 3.3 km/s, 1.7 ps, 1.9%. The modes nearest Γ also stand for the longer waves that the mesh misses, so their shares, and those of the lowest frequencies, depend on the mesh. The four-phonon rates are sampled at random, so the lifetime and share of a mode that is scattered mostly that way can be far off.", "It would be 57% higher without four-phonon scattering, the same with one isotope of each element, and the same by relaxation times, which treat every collision as resisting the flow. Tunnelling between modes gives 76% of it, or 0.56 W/(m K), which is left out of the shares of the heat above. Our own correction for the longest sound waves, which phono3py's mesh samples poorly, gives 4% of the conductivity. In grains of 100 nm, whose walls scatter every phonon, it is 0.73 W/(m K), or 99% as much. That includes 0.56 W/(m K) of tunnelling, which was calculated again with the walls' scattering added to the modes' widths. Of the heat in those grains, tunnelling aside, half is carried below 48 cm⁻¹ and nine tenths below 336, and the lowest three branches carry 60%. With tunnelling, the conductivity within such a grain is 0.67 W/(m K) along a, 0.84 along b and 0.59 along c. Tunnelling isn't calculated again for the mean values without four-phonon scattering and with one isotope of each element, but is held at 0.56 W/(m K).", "By the fitted force constants, the lowest optical mode at Γ is 71 cm⁻¹, moving the atoms mostly along a, with 58% of its kinetic energy on Gd, 24% on O (15% on O2) and 13% on K; and the lowest mode of the waves that double the cell, at q = (1/2, 1/2, 0), is 32 cm⁻¹, with 63% of its kinetic energy on Gd and 28% on O (11% on O1 and 10% on O2). Under 40 cm⁻¹ the fit can be off by tens of cm⁻¹, and can hide a weak instability. A mode can be low because its atoms are heavy, so these shares needn't show which atom is held most loosely.", "At 600 K its phonons are strongly damped. Heat then also shifts their frequencies, which is left out, and can change the value by a third or more. The widths and the four-phonon share may be too high, and the conductivity too low, since the crystal has stiff bonds, with phonons up to 1639 cm⁻¹, and where such bonds swing, as in a molecular ion, this method can overstate four-phonon scattering.", "A separate calculation of its harmonic spectrum, by frozen waves, found no imaginary mode at its own wavevectors.", "The remaining notes are on the crystal's structure and ground state.", "The magnetic order is undecided, since the lowest states are too close to rank with confidence."]}, "run_times": {"this_property": ["Drawing of randomly displaced supercells: 3 s on 4 vCPUs (Intel Xeon).", "r²SCAN single point, 74 runs (spin-polarised): from 12 s (60 atoms, 4 k-points) to 57 s (100 atoms, 9 k-points) on 16 vCPUs (AMD EPYC), summing to 31 min.", "PBEsol single point (20 atoms, 45 k-points, spin-polarised): 22 s on 4 vCPUs (AMD EPYC).", "PBEsol single point (20 atoms, 160 k-points, spin-polarised): 25 s on 16 vCPUs (AMD EPYC).", "PBEsol relaxation (20 atoms, 45 k-points, spin-polarised, 9 steps): 25 s on 16 vCPUs (AMD EPYC).", "PBEsol single point with band energies, 2 runs (20 atoms, 160 k-points, spin-polarised): 29 s (bands at 39 k-points) and 37 s (bands at 90 k-points) on 16 vCPUs (AMD EPYC).", "PBEsol DFPT permittivity and Born charges with their ground state (20 atoms, 45 k-points, further k-points of its own for the field's response, spin-polarised): 46 s on 16 vCPUs (AMD EPYC).", "phono3py and FourPhonon, phonon Boltzmann transport with three-phonon scattering and randomly sampled four-phonon processes, after a fit of force constants to given forces (20 atoms, 350 three-phonon q-points): 5.6 min on 16 vCPUs (AMD EPYC).", "Together these used 10 vCPU-hours."]}}